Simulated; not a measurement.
{"series": "The resistance of the Σ55 (9-52)[11-2] symmetric tilt boundary in cubic conductors", "what_changes": "the conductor, and with it any crystal structure and the boundary's lowest form, such as which element lies on its plane", "about": "These values are gathered from the members' own records, and the series may have further members that aren't given here. A pair of members is compared in the methods that have both. The methods disagree on it if two put it in opposite orders, each by more than any stated margin, and it's otherwise too close to tell if one is within that margin. Signs are counted likewise. A percentage is null where the mean size is within the margin. Agreement between methods doesn't show that they're right.", "quantities": [{"quantity": "the specific resistance at 300 K, in fΩ m²", "methods_and_checks": [{"for": ["Cu (fcc)", "Al (fcc)", "Mo (bcc)", "Nb (bcc)"], "about": "Landauer transmission from plane-wave DFT, in r²SCAN, PBEsol and LAK (the meta-GGA of Lebeda, Aschebrock and Kümmel), across one flat, ordered boundary that r²SCAN relaxed from potentials' proposals. The resistance leaves out the perfect crystals' ballistic one. This method missed its lab check. As a share of what measured polycrystals show for each boundary crossed, which is itself uncertain by up to twofold, the median resistance of clean coincidence boundaries was about 90% in Al, 20% in Cu and 20% in Ni. Against less certain measurements it was about 50% in Au and 80% in Mo. Aluminium's coherent twin resisted 9 times as much as in its one measurement, in each of two programs. Earlier studies by this method missed too, as real boundaries in bulk metals resisted more than the calculated ones."}, {"for": ["Ir (fcc)", "Ta (bcc)", "W (bcc)"], "about": "Landauer transmission from plane-wave DFT, in r²SCAN, PBEsol, LAK (the meta-GGA of Lebeda, Aschebrock and Kümmel) and PBEsol+SOC (with spin–orbit coupling), across one flat, ordered boundary that r²SCAN relaxed from potentials' proposals. The resistance leaves out the perfect crystals' ballistic one. This method missed its lab check. As a share of what measured polycrystals show for each boundary crossed, which is itself uncertain by up to twofold, the median resistance of clean coincidence boundaries was about 90% in Al, 20% in Cu and 20% in Ni. Against less certain measurements it was about 50% in Au and 80% in Mo. Aluminium's coherent twin resisted 9 times as much as in its one measurement, in each of two programs. Earlier studies by this method missed too, as real boundaries in bulk metals resisted more than the calculated ones."}], "members": [{"member": "Cu (fcc)", "r²SCAN": 0.11, "PBEsol": 0.109, "LAK": 0.113}, {"member": "Al (fcc)", "r²SCAN": 0.343, "PBEsol": 0.311, "LAK": 0.35}, {"member": "Ir (fcc)", "note": "In the transmission's longer slab r²SCAN leaves a force of 0.12 eV/Å on a relaxed atom.", "r²SCAN": 0.618, "PBEsol": 0.603, "LAK": 0.653, "PBEsol+SOC": 0.638}, {"member": "Mo (bcc)", "r²SCAN": 0.995, "PBEsol": 0.943, "LAK": 1.06}, {"member": "Nb (bcc)", "r²SCAN": 0.65, "PBEsol": 0.629, "LAK": 0.675}, {"member": "Ta (bcc)", "note": "The bicrystal in which it was searched was distorted even in its grains' middles, so thicker grains may have another form.", "r²SCAN": 1.15, "PBEsol": 1.08, "LAK": 1.26, "PBEsol+SOC": 1.09}, {"member": "W (bcc)", "r²SCAN": 1.61, "PBEsol": 1.47, "LAK": 1.86, "PBEsol+SOC": 1.71}], "agreement": {"margin": 0.02, "all methods": {"on_each_member's_sign": {"agree": 7, "disagree": 0}, "on_each_pair's_order": {"agree": 21, "disagree": 0}}, "PBEsol against r²SCAN": {"on_each_member's_sign": {"agree": 7, "disagree": 0}, "on_each_pair's_order": {"agree": 21, "disagree": 0}, "mean_difference": -0.0473, "mean_absolute_difference_as_percent_of_the_mean_size": 6.0, "mean_absolute_difference_in_changes_between_members_as_percent_of_their_mean_size": 8.6}, "LAK against r²SCAN": {"on_each_member's_sign": {"agree": 7, "disagree": 0}, "on_each_pair's_order": {"agree": 21, "disagree": 0}, "mean_difference": 0.0707, "mean_absolute_difference_as_percent_of_the_mean_size": 9.0, "mean_absolute_difference_in_changes_between_members_as_percent_of_their_mean_size": 15.2}, "PBEsol+SOC against r²SCAN": {"on_each_member's_sign": {"agree": 3, "disagree": 0}, "on_each_pair's_order": {"agree": 3, "disagree": 0}, "mean_difference": 0.02, "mean_absolute_difference_as_percent_of_the_mean_size": 5.3, "mean_absolute_difference_in_changes_between_members_as_percent_of_their_mean_size": 16.1}}}]}